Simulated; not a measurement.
{"formula": "Ca2Pd2Si", "space_group": "Fdd2", "property": "electric field gradients and quadrupole couplings", "method": {"name": "r²SCAN", "program": "our DFT code", "known_error": "In our tests on 74 crystals, 83 quadrupole couplings of various elements lay typically 10% from the measured ones, and within 25% four times in five, though small ones can be far off."}, "notes": ["The gradients are for atoms at rest. Vzz is the tensor's principal value of largest size. A coupling is the size of eQVzz/h, for the isotope's tabulated quadrupole moment Q (Stone, IAEA, INDC(NDS)-0833, 2021).", "The gradient at Pd is what is left of large parts that cancel. In our repeats of gradients over 0.3 × 10²¹ V/m² that passed our other checks, our DFT code's and VASP's sizes differed by over a quarter at 3 of 36 sites of Pd and 12 of 55 of Pt."], "caution": "Some of these results are doubtful; see the notes after them.", "structure": {"cell": {"a": 9.905, "b": 15.155, "c": 5.597}, "sites": [["Ca", "16b", 0.0839, 0.2033, 0], ["Pd", "16b", 0.0925, 0.1276, 0.4958], ["Si", "8a", 0, 0, 0.2769]], "relaxed_in": "r²SCAN", "starting_structure": "a calculated one, made by putting other elements into a structure from the Materials Project or the Crystallography Open Database and relaxing it with the learned potential PET-OMat"}, "values": {"sites": {"Ca": {"Vzz_1e21_V_per_m2": -2.98, "asymmetry": 0.85, "Vzz_axis": "towards a neighbouring Si", "isotope": "43Ca", "quadrupole_coupling_size_MHz": 2.94, "highest_NQR_line_MHz": 0.581}, "Pd": {"Vzz_1e21_V_per_m2": -13.2, "asymmetry": 0.83, "isotope": "105Pd", "quadrupole_coupling_size_MHz": 211, "highest_NQR_line_MHz": 57.3}, "Si": {"Vzz_1e21_V_per_m2": -1.85, "asymmetry": 0.78}}}, "ground_state": {"method": "r²SCAN", "program": "our DFT code", "energy_above_hull_meV_per_atom": 0, "magnetic_order": "none"}, "notes_on_the_results": {"notes": ["At Pd and Si, a coarser mesh of k-points may change the gradient by up to a quarter, or by 0.04 × 10²¹ V/m² where it is small.", "Where the asymmetry is near 1, Vzz's sign and axis say little."]}, "run_times": {"this_property": ["Our DFT code, r²SCAN single point with electric field gradients, 2 runs (10 atoms): 23 s (1,152 k-points) and 41 s (2,025 k-points) on 16 vCPUs (AMD EPYC)."]}}